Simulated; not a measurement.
{"formula": "V6O13", "space_group": "C2/m", "property": "the elastic constants, and the bulk, shear and Young's moduli", "method": {"name": "small strains, starting from the crystal as relaxed in PBEsol", "program": "our DFT code", "run_in": "PBEsol", "as_run": ["Our DFT code strained the relaxed crystal, in PBEsol."], "in_general": "The cell is strained slightly along each independent direction, its atoms are relaxed, and the elastic constants are read from the stresses, in the ground state's own method and magnetic order. The moduli are Hill's means for a dense polycrystal at 0 K. They say how a perfect crystal gives at first, and nothing of when it yields or breaks. Our DFT code, VASP or ABINIT gives the forces and stresses, and our own scripts fit the constants to them. Outside our DFT code they also relax the atoms, and they correct VASP's stress for its cutoff.", "caveats": ["The ground state's runs didn't search the filling of the open d or f shell, so a state of lower energy, perhaps with a gap, may have been missed."]}, "notes": ["Our DFT code strained the relaxed crystal, in PBEsol."], "values": {"bulk_modulus_in_GPa": 183, "shear_modulus_in_GPa": 71, "Young's_modulus_in_GPa": 189}, "structure": {"cell": {"a": 11.782, "b": 3.659, "c": 10.04, "beta": 100.75}, "sites": [["V", "4i", 0.0893, 0, 0.6359], ["V", "4i", 0.1474, 0, -0.0032], ["V", "4i", 0.2107, 0, 0.3627], ["O", "2a", 0, 0, 0], ["O", "4i", 0.0643, 0, 0.4072], ["O", "4i", 0.1146, 0, 0.8044], ["O", "4i", 0.1774, 0, 0.1969], ["O", "4i", 0.2545, 0, 0.5949], ["O", "4i", 0.3212, 0, 0.9993], ["O", "4i", 0.3804, 0, 0.387]], "relaxed_in": "PBEsol", "starting_structure": "a measured one from the Crystallography Open Database"}, "notes_on_the_results": {"notes": ["Elastic constants in GPa (atoms relaxed under strains of about 2%, x along a and y in the plane of a and b): C₁₁ = 285, C₁₂ = 176, C₁₃ = 98.1, C₂₂ = 365, C₂₃ = 101, C₃₃ = 277, C₄₄ = 63.8, C₅₅ = 64.1, C₆₆ = 55.7, C₁₅ = −0.6, C₂₅ = −1.2, C₃₅ = 3.5, C₄₆ = −2.2.", "A polycrystal, by Hill's mean: bulk modulus 183 GPa, shear modulus 71.2 GPa, Young's modulus 189 GPa, Poisson's ratio 0.33."]}, "run_times": {"this_calculation": ["Our DFT code, PBEsol relaxation in a fixed cell for the elastic constants, 9 runs (38 atoms, 260 k-points, spin-polarised): from 5.6 min (6 steps) to 22 min (8 steps) on 16 vCPUs, summing to 98 min."]}}